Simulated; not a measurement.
{"formula": "KNpF4", "space_group": "Cmmm", "property": "band gap", "method": {"name": "HSE06, without phonons or spin–orbit coupling", "program": "dft", "known_error": "We have no test on such magnets, and in our tests on four magnetic dioxides of actinides HSE06 missed the measured gap by 0.3 eV on average."}, "notes": ["Whether the gap is direct is judged in the zone of the magnetic cell, which is twice as large as the crystal's primitive cell and folds its bands.", "Spin–orbit coupling, which is left out, splits a partly filled f shell, and may change this gap markedly.", "The remaining notes are on the crystal's structure and ground state.", "A partly filled 5f shell has several states in r²SCAN, and a calculation can end in one that is up to 0.1 eV per atom above the lowest, with another gap and another ranking of the magnetic orders.", "The ground state's moments on neptunium are the spins alone, without the orbital moments that spin–orbit coupling brings. The real moments on neptunium, and their order, may be quite different, or they may vanish.", "r²SCAN puts the filled 5f levels of neptunium too high and the empty ones too low, so the real gap may be much wider than r²SCAN's, as it was by 1.5 to 2 eV in our tests of three dioxides.", "r²SCAN can choose the wrong magnetic order, or give one to a crystal that really has none."], "values": {"band_gap_eV": 3.52, "gap_type": "direct", "least_direct_gap_eV": 3.52, "band_gap_with_spin_orbit_eV": null}, "structure": {"cell": {"a": 5.676, "b": 5.754, "c": 6.16}, "sites": [["K", "2a", 0, 0, 0], ["Np", "2c", 0.5, 0, 0.5], ["F", "8m", 0.25, 0.25, 0.2852]], "relaxed_in": "r²SCAN", "starting_structure": "a calculated one from the Alexandria database"}, "ground_state": {"method": "r²SCAN", "program": "dft", "energy_above_hull_meV_per_atom": 0, "band_gap_eV": 1.68, "band_gap_with_spin_orbit_eV": 1.46, "magnetic_order": "antiferromagnetic"}, "notes_on_the_results": {"notes": ["HSE06 with spin–orbit coupling isn't set up here for magnets. The change that the coupling makes in r²SCAN would leave a gap of 3.30 eV, but what it does to this partly filled shell there needn't hold in HSE06."]}, "run_times": {"this_property": ["HSE06 single point with band energies, 2 runs (12 atoms, 36 k-points, bands at 7 k-points, spin-polarised): 2.0 to 4.1 min each on 16 vCPUs.", "PBEsol+U single point, 2 runs (12 atoms, 3×3×3 k-mesh, spin-polarised): 11 to 18 s each on 4 vCPUs (Intel Xeon).", "PBEsol+U search for the lowest filling of the orbitals (12 atoms, 3×3×3 k-mesh, spin-polarised, light settings): 52 s on 4 vCPUs (Intel Xeon).", "Together these used 1.7 vCPU-hours."]}}